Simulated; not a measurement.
{"formula": "RhIrPt", "space_group": "I4mm", "property": "optical response and colour of a metal", "method": {"name": "r²SCAN", "program": "dft", "known_error": "In our tests on 21 metals, its reflectance near 633 nm missed the measured one by 4 percentage points in the median, but by 19 to 28 in copper, TiN and AuAl₂, and in an earlier test by 38 in VN."}, "notes": ["The spectrum is that of independent particles, without local fields or spin–orbit coupling. The free electrons' damping isn't calculated, but taken as 0.1 eV. The transitions between bands are smeared by 0.1 eV, and their lifetimes, which would smooth peaks and dips, are left out.", "A reflectance is a flat surface's at normal incidence, and the colour is that of its mirror reflection in daylight. They and ε are means over polarisations. The film is free-standing and has that mean ε, and the sunlight is AM1.5G. The sphere is far smaller than the wavelength, and a value for a range is a mean over photon energy.", "The lowest plasmon is taken as the first energy at which ε₁ rises through zero with an ε₂ under 2, or under 5 if that zero is sharp."], "values": {"unscreened_plasma_energy_of_free_electrons_eV": 8.13, "least_unscreened_plasma_energy_over_polarisations_eV": 7.6, "polarisation_of_plasmon_and_onset": "none, as they are those of the mean ε", "lowest_plasmon_eV": null, "interband_onset_eV": null, "reflectance_percent": {"450 nm": 75, "550 nm": 78, "633 nm": 78, "650 nm": 78}, "permittivity_at_633_nm": {"ε1": -28, "ε2": 33}, "interband_ε2": {"0.5 eV": 170, "0.75 eV": 121, "1 eV": 73, "1.25 eV": 54, "1.5 eV": 40, "2 eV": 32, "3 eV": 16, "5 eV": 4.3}, "plasmonic_quality_−ε1/ε2_at_633_nm": 0.83, "colour_CIELAB": {"L*": 91, "a*": -1, "b*": 2, "C*": 2}, "sunlight_absorbed_by_an_opaque_piece_percent": 19, "daylight_through_a_10_nm_film_percent": 10, "width_of_hyperbolic_range_eV": 0.0, "absorption_of_a_small_sphere_in_water_um2_per_um3": {"400 to 700 nm": 7.3, "700 to 1350 nm": 1.6}, "mean_interband_ε2_from_800_to_2500_nm": 85}, "structure": {"cell": {"a": 2.726, "c": 11.642}, "sites": [["Rh", "2a", 0, 0, 0], ["Ir", "2a", 0, 0, 0.3439], ["Pt", "2a", 0, 0, 0.6731]], "relaxed_in": "r²SCAN", "starting_structure": "a calculated one from the Alexandria database"}, "ground_state": {"method": "r²SCAN", "program": "dft", "energy_above_hull_meV_per_atom": 43, "magnetic_order": "none"}, "notes_on_the_results": {"notes": ["The free electrons' plasma energy is 8.13 eV (8.4 across c and 7.6 along c). The mean ε₁ first rises through zero at 7.98 eV, but with an ε₂ of 3.2 that is too damped to count as a plasmon. With such a loss a zero counts only if its width is under a fifth of its energy, and this one's width is more than that energy. The mean ε has no plasmon up to 24 eV.", "The mean ε₂ of the transitions between bands is already over 1 at 0.3 eV, the lowest energy that is looked at, so no onset is given.", "At 633 nm, depending on the polarisation, it reflects 79% across c and 76% along c, a contrast of 3 points.", "The absorption of a small sphere of it in water has no strong, clear peak between 0.5 and 5 eV, but rises to 85 μm² per μm³ by 5 eV. The sphere's plasmon needs ε₁ near −3.5 and a small ε₂."]}, "run_times": {"this_property": ["r²SCAN single point with independent-particle optics (3 atoms, 1,600 k-points, 59 bands, k·p interpolation between the k-points): 75 s on 4 vCPUs (Intel Xeon)."]}}